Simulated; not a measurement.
{"formula": "MnS2", "space_group": "Pa-3", "property": "electronic permittivity and Born charges", "method": {"name": "HSE06 perturbation theory, with the ions held, on the structure from r²SCAN, in its magnetic order and averaged over that order's domains", "program": "dft", "known_error": "In our tests of HSE06 on 15 magnetic insulators, beside four in which it gave no value or didn't finish, the electronic permittivity was typically 6% from the measured one, and no crystal's mean error was much over 10%, except in two compounds of Eu, whose values were 20 and 51% too high."}, "notes": ["The indices and the reflectance, at normal incidence, hold well below the gap and above the vibrations, and the polarisability is by Clausius and Mossotti's relation.", "Tensors have x along a and y in the plane of a and b, and a Born tensor is that of the atom at its site's listed position, with a row for each direction of the field.", "The structure's stability wasn't tested in HSE06.", "The remaining notes are on the crystal's structure and ground state.", "A real form can lie above another if it is made at high pressure or temperature. DFT can also misrank two forms, as r²SCAN puts rutile above anatase, and hcp Co above bcc.", "r²SCAN can choose the wrong magnetic order, or give one to a crystal that really has none."], "caution": "Some of these results are doubtful; see the notes after them.", "structure": {"cell": {"a": 6.056}, "sites": [["Mn", "4a", 0, 0, 0], ["S", "8c", 0.4004, 0.4004, 0.4004]], "relaxed_in": "r²SCAN", "starting_structure": "a measured one from the Crystallography Open Database"}, "values": {"electronic_permittivity": 6.67, "refractive_index": 2.58, "principal_refractive_indices": [2.582, 2.582, 2.582], "birefringence": 0.0, "reflectance_below_the_gap": 0.195, "electronic_polarisability_Å3_per_formula_unit": 8.67, "electronic_permittivity_tensor": [[6.67, 0, 0], [0, 6.67, 0], [0, 0, 6.67]], "born_charges_e": [{"site": "Mn", "mean": 2.47, "tensor": [[2.47, 0.14, -0.21], [-0.21, 2.47, 0.14], [0.14, -0.21, 2.47]]}, {"site": "S", "mean": -1.23, "tensor": [[-1.23, 0.27, 0.25], [0.25, -1.23, 0.27], [0.27, 0.25, -1.23]]}]}, "measured": ["Measured: electronic permittivity 6.139 (hauerite, pyrite type, infrared spectrum).", "Measured: refractive index 2.69 (hauerite, single crystal, at 671 nm, lithium light).", "Measured: refractive index 2.69 (hauerite, at 671 nm)."], "ground_state": {"method": "r²SCAN", "program": "dft", "energy_above_hull_meV_per_atom": 64, "magnetic_order": "antiferromagnetic"}, "notes_on_the_results": {"notes": ["Those differ slightly, which adds to the error of any difference between the runs, and can by itself fail a check.", "The field's first k-mesh was too coarse, so HSE06's response is from a finer one.", "Where the gap without exact exchange is narrow or closed, as it is here, HSE06's electronic permittivity can be far off.", "The remaining notes are on the crystal's structure and ground state.", "The crystal lies 64 meV per atom above another structure of this formula, one built by analogy with a form of VS₂, in space group P-3m1.", "In its magnetic order, a distortion shifts atoms by up to 0.02 Å, which is averaged out in the structure that is given.", "Without a U, the gap in r²SCAN of a compound with moments on an open d shell can be several times too narrow."]}, "run_times": {"this_property": ["HSE06 single point (24 atoms, 18 k-points, spin-polarised): 79 s on 16 vCPUs (AMD EPYC).", "HSE06 DFPT permittivity and Born charges with their ground state (24 atoms, 18 k-points, spin-polarised): 45 min on 32 vCPUs (AMD EPYC).", "PBEsol+U single point (24 atoms, 24 k-points, spin-polarised): 22 s on 4 vCPUs (AMD EPYC).", "PBEsol+U single point (24 atoms, 100 k-points, spin-polarised): 17 s on 16 vCPUs (AMD EPYC).", "PBEsol+U single point with band energies, 3 runs (24 atoms, 100 k-points, spin-polarised): from 29 s (bands at 26 k-points) to 41 s (bands at 45 k-points) on 16 vCPUs (AMD EPYC), summing to 1.9 min.", "PBEsol+U DFPT permittivity and Born charges with their ground state, 2 runs (24 atoms, spin-polarised): 3.0 min (18 k-points) and 8.4 min (48 k-points, 256-point k-mesh for the field's response in a reduced basis) on 16 vCPUs (AMD EPYC).", "HSE06 DFPT permittivity and Born charges with their ground state (24 atoms, 64 k-points, further k-points of its own for the field's response, spin-polarised): 17 min on 32 vCPUs (AMD EPYC).", "Together these used 37 vCPU-hours."]}}